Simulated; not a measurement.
{"material": "V₂C on β-Ga₂O₃(001)", "family": "contacts to zinc oxide and gallium oxide", "design": {"semiconductor": "beta-Ga2O3", "face": "(001)", "contact": "V2C"}, "name": "V₂C on β-Ga₂O₃(001)", "semiconductor": "beta-Ga2O3", "semiconductor_face": "(001)", "contact": "V2C", "contact_structure": "relaxed from COD 1533881", "contact_space_group": "Pbcn", "spin": "none, so any magnetic order is left out", "terminating_element": null, "segregated_element": null, "method": "Periodic cells of alternating semiconductor and contact, each with two interfaces and its own orientation of the contact, which takes the strain. The learned potential PET-MAD chose each cell's endings and arrangement. The DFT code then relaxed all but the semiconductor's middle in r²SCAN (PAW, 480 eV). A barrier joins r²SCAN's Fermi level to the bulk's HSE06 band edges through the electrostatic potential in that middle. It and the interface energy are means of the cell's two interfaces. The interface energy is against the bulk semiconductor and the strained contact, whose strain energy is the learned potential's, at the chemical potentials given, which are in the middle of any range that is left free, and against the pure element for any added atoms. That with no reservoir has each cell at the potentials that favour it least, of those that the two crystals allow. A relaxation has settled once its forces are under 0.12 eV/Å and the next step promises under 0.03 eV, or once they are under 0.35 eV/Å and two steps have gained under 0.03 eV.", "check_against_measurements": {"summary": "This method failed its comparison with measurements on such contacts. Against published electron barriers of 28 contacts on ZnO and β-Ga₂O₃, it was 0.57 eV off (root mean square), and 0.28 eV too low on average. The difference between two contacts was 0.75 eV off, which is worse than the 0.25 eV of predicting none, as it makes barriers vary with the metal far more than measured ones do. Compounds and interface energies are unchecked. That comparison came before the search was made to favour stoichiometric faces, and a rerun of most of its cases was still worse than predicting none. The calculated gaps of ZnO and β-Ga₂O₃ are only 2.50 and 4.19 eV, against a measured 3.35 (as quoted in Allen's thesis, University of Canterbury, 2008) and 4.88 (as quoted by Mock et al., Physical Review B 96, 245205, 2017), so hole barriers are probably too low. So these values are this method's, and aren't known to be a real contact's.", "properties": {}}, "notes": ["every interface is clean and at 0 K; the search lets the outer 3 to 4 Å of each crystal mix, which for a reactive metal can take up most or all of the contact, as that may be only 11 Å thick", "the search is short and can miss the lowest arrangement, and the barriers have no image lowering or band bending", "the k-mesh is shifted to leave out the zone's centre, so states at a band's very edge aren't sampled; a negative barrier means that the Fermi level lies in the band, and its size is rough", "in choosing the cells, any more or less O than a stoichiometric face has was priced at whichever end of the semiconductor's range of chemical potentials favours it least"], "caution": "Some of these results are doubtful; see the notes after them.", "electron_barrier_eV": 0.02, "hole_barrier_eV": 4.17, "hse06_band_gap_eV": 4.19, "interface_energy_J_per_m2": -0.06, "interface_energy_with_no_reservoir_J_per_m2": 1.88, "values_are": "means over the cells", "cells_without_a_result": 0, "barrier_standard_error_eV": 0.16, "barrier_standard_error_is": "from the 0.27 eV by which such a contact's cells usually scatter", "chemical_potentials_against_the_elements_eV": {"Ga": -2.61, "O": -1.74, "V": -0.45, "C": -0.9}, "cells": [{"contact_face": "(110)", "contact_strains_percent": [5.1, -3.0], "area_angstrom2": 74.5, "formula": "C25Ga64O106V56", "electron_barrier_eV": 0.04, "hole_barrier_eV": 4.15, "interface_energy_J_per_m2": -0.32, "rough_electron_barriers_at_the_semiconductors_upper_and_lower_faces_from_the_field_in_its_middle_eV": [0.19, -0.11], "k_mesh": [4, 4, 1], "largest_force_eV_per_angstrom": 0.115, "relaxation_settled": true, "thickest_mixed_layer_angstrom": 0.6, "contact_atoms": 81, "contact_atoms_over_3.6_angstrom_from_the_semiconductors": 38, "structure_from_the_learned_potential": {"lattice_angstrom": [[4.557, 6.128, 0.0], [-7.596, 6.128, 0.0], [-0.855, -3.468, 35.998]], "species": ["V", "V", "V", "C", "C", "V", "C", "C", "V", "C", "V", "C", "C", "C", "V", "V", "V", "V", "V", "V", "V", "V", "V", "V", "O", "O", "O", "O", "O", "O", "O", "O", "O", "Ga", "Ga", "O", "O", "Ga", "Ga", "O", "O", "Ga", "Ga", "Ga", "Ga", "O", "O", "O", "O", "O", "O", "O", "O", "Ga", "Ga", "Ga", "Ga", "O", "O", "O", "O", "Ga", "Ga", "Ga", "Ga", "O", "O", "O", "O", "O", "O", "O", "O", "Ga", "Ga", "Ga", "Ga", "O", "O", "O", "O", "Ga", "Ga", "Ga", "Ga", "O", "O", "O", "O", "O", "O", "O", "O", "Ga", "Ga", "Ga", "Ga", "O", "O", "O", "O", "Ga", "Ga", "Ga", "Ga", "O", "O", "O", "O", "O", "O", "O", "O", "Ga", "Ga", "Ga", "Ga", "O", "O", "O", "O", "Ga", "Ga", "Ga", "Ga", "O", "O", "O", "O", "O", "O", "O", "O", "Ga", "Ga", "Ga", "Ga", "O", "O", "O", "O", "Ga", "Ga", "Ga", "Ga", "O", "O", "O", "O", "O", "O", "O", "O", "Ga", "Ga", "Ga", "Ga", "O", "O", "O", "O", "Ga", "Ga", "Ga", "Ga", "O", "O", "O", "O", "O", "O", "O", "O", "Ga", "Ga", "Ga", "Ga", "O", "O", "Ga", "Ga", "O", "Ga", "O", "Ga", "O", "O", "O", "O", "O", "O", "O", "O", "V", "V", "V", "V", "O", "C", "V", "V", "V", "V", "V", "V", "C", "C", "C", "V", "V", "C", "V", "C", "C", "V", "V", "V", "C", "C", "V", "V", "V", "V", "V", "V", "V", "V", "V", "V", "V", "V", "C", "C", "C", "C", "C", "C", "C", "C", "V", "V", "V", "V", "V", "V", "V", "V", "V", "V", "V", "V"], "cartesian_positions_angstrom": [[-3.486, 3.893, -15.002], [1.298, 4.941, -14.976], [0.298, 0.816, -14.951], [-0.75, 9.016, -14.979], [0.722, 2.904, -14.939], [-2.525, 7.963, -14.933], [-3.002, 5.912, -14.923], [3.099, 5.875, -14.872], [-4.713, 6.449, -14.154], [-2.545, 2.299, -14.216], [0.127, 7.444, -14.112], [-4.249, 8.458, -14.051], [-0.42, 5.456, -13.969], [-6.412, 5.385, -13.915], [-3.612, 10.429, -13.929], [-0.908, 3.437, -13.946], [-1.185, 9.788, -13.209], [1.605, 2.662, -13.192], [2.651, 6.787, -13.129], [-2.253, 5.719, -13.07], [-3.196, 3.018, -12.544], [-6.765, 6.612, -12.378], [0.614, 5.477, -12.34], [-3.51, 7.798, -12.325], [0.925, 7.336, -12.304], [-2.833, 9.659, -12.034], [-1.645, 3.999, -11.971], [1.476, 3.893, -11.76], [-4.643, 3.829, -11.647], [3.654, 6.522, -11.533], [-2.977, 6.366, -11.026], [-6.029, 6.262, -10.682], [0.033, 5.931, -10.529], [-2.891, 9.542, -10.176], [-1.437, 3.387, -10.192], [-4.41, 8.445, -10.101], [1.614, 8.408, -9.977], [1.62, 3.296, -10.047], [0.036, 9.376, -9.929], [0.044, 2.383, -9.863], [-1.487, 8.398, -9.815], [-1.565, 6.494, -9.633], [-4.492, 6.528, -9.611], [0.071, 0.494, -9.525], [1.397, 6.576, -9.351], [-3.047, 10.868, -8.932], [-1.591, 4.668, -8.863], [1.635, 4.676, -8.822], [-4.533, 4.701, -8.823], [3.046, 6.766, -8.261], [-3.042, 6.729, -8.218], [-6.055, 6.764, -8.135], [-0.018, 6.73, -8.058], [3.054, 4.827, -7.423], [-3.039, 4.848, -7.418], [-6.059, 4.896, -7.391], [-0.013, 4.851, -7.362], [-3.057, 2.91, -7.212], [-4.544, 9.038, -7.236], [-1.525, 9.094, -7.167], [0.003, 2.941, -7.165], [-3.028, 8.056, -6.845], [-1.522, 1.952, -6.831], [-6.066, 8.084, -6.794], [-0.024, 8.1, -6.76], [-3.047, 11.346, -6.299], [-4.542, 5.219, -6.273], [1.539, 5.2, -6.283], [-1.538, 5.202, -6.279], [-0.003, 7.594, -5.036], [-1.522, 1.482, -5.078], [-3.036, 7.617, -5.079], [-6.076, 7.608, -5.053], [-3.038, 10.878, -4.484], [-4.557, 4.751, -4.484], [1.519, 4.751, -4.484], [-1.519, 4.751, -4.484], [0.0, 3.757, -4.196], [-4.557, 9.885, -4.196], [-3.038, 3.757, -4.196], [-1.519, 9.885, -4.196], [0.0, 1.848, -3.866], [-4.557, 7.976, -3.866], [1.519, 7.976, -3.866], [-1.519, 7.976, -3.866], [-3.038, 12.213, -3.178], [-4.557, 6.085, -3.178], [1.519, 6.085, -3.178], [-1.519, 6.085, -3.178], [0.0, 8.141, -2.462], [-1.519, 2.013, -2.462], [-3.038, 8.141, -2.462], [-6.076, 8.141, -2.462], [0.0, 6.251, -1.775], [3.038, 6.251, -1.775], [-3.038, 6.251, -1.775], [-6.076, 6.251, -1.775], [0.0, 4.341, -1.445], [3.038, 4.341, -1.445], [-3.038, 4.341, -1.445], [-1.519, 10.469, -1.445], [0.0, 9.476, -1.156], [-1.519, 3.348, -1.156], [-3.038, 9.476, -1.156], [1.519, 3.348, -1.156], [0.0, 0.476, -0.616], [-4.557, 6.604, -0.616], [1.519, 6.604, -0.616], [-1.519, 6.604, -0.616], [0.0, 9.008, 0.616], [-1.519, 2.88, 0.616], [-3.038, 9.008, 0.616], [1.519, 2.88, 0.616], [0.0, 0.008, 1.156], [-4.557, 6.136, 1.156], [1.519, 6.136, 1.156], [-1.519, 6.136, 1.156], [0.0, 5.143, 1.445], [3.038, 5.143, 1.445], [-3.038, 5.143, 1.445], [-6.076, 5.143, 1.445], [0.0, 3.233, 1.775], [-4.557, 9.361, 1.775], [-3.038, 3.233, 1.775], [-1.519, 9.361, 1.775], [0.0, 1.343, 2.462], [-4.557, 7.471, 2.462], [1.519, 7.471, 2.462], [-1.519, 7.471, 2.462], [0.0, 9.527, 3.178], [-1.519, 3.399, 3.178], [-3.038, 9.527, 3.178], [1.519, 3.399, 3.178], [0.0, 7.636, 3.866], [-1.519, 1.509, 3.866], [-3.038, 7.636, 3.866], [-6.076, 7.636, 3.866], [0.0, 5.727, 4.196], [3.038, 5.727, 4.196], [-3.038, 5.727, 4.196], [-6.076, 5.727, 4.196], [-4.557, 4.734, 4.484], [-1.519, 4.734, 4.484], [-3.038, 10.861, 4.484], [1.519, 4.734, 4.484], [0.002, 1.871, 5.06], [-4.56, 8.01, 5.055], [1.518, 8.004, 5.044], [-1.517, 7.985, 5.074], [-4.563, 4.261, 6.261], [-1.505, 4.287, 6.282], [-3.047, 10.397, 6.287], [1.516, 4.272, 6.276], [1.524, 7.539, 6.788], [0.003, 1.399, 6.812], [-4.557, 7.566, 6.81], [-1.522, 7.541, 6.841], [3.038, 6.537, 7.148], [-3.05, 6.548, 7.168], [-6.066, 6.559, 7.214], [0.008, 6.578, 7.259], [-3.037, 4.613, 7.376], [-1.524, 10.756, 7.384], [0.009, 4.64, 7.408], [3.026, 4.618, 7.421], [-3.047, 2.734, 8.115], [0.018, 2.737, 8.152], [-1.508, 8.895, 8.178], [-4.58, 8.862, 8.194], [-4.565, 4.808, 8.775], [1.48, 4.829, 8.823], [-1.489, 4.797, 8.865], [-3.033, 10.92, 8.883], [-1.441, 2.913, 9.514], [-0.015, 9.121, 9.513], [-3.028, 9.09, 9.609], [1.473, 2.944, 9.603], [3.033, 7.143, 9.835], [-2.967, 7.191, 9.852], [-4.514, 6.259, 9.87], [1.436, 6.275, 9.951], [-6.103, 7.134, 10.071], [4.497, 6.126, 10.155], [-0.137, 7.238, 10.196], [-1.583, 6.017, 10.23], [-3.011, 3.225, 10.614], [-4.594, 9.456, 10.768], [0.035, 3.176, 10.86], [-1.544, 9.364, 10.897], [-4.294, 5.595, 11.572], [1.464, 5.687, 11.68], [-2.969, 11.598, 11.914], [-1.658, 5.33, 11.962], [-0.905, 8.041, 12.218], [-2.253, 3.365, 12.3], [2.3, 4.161, 12.296], [-5.78, 6.004, 12.493], [-2.762, 7.86, 12.892], [-1.433, 1.756, 12.905], [-2.399, 9.945, 12.983], [0.338, 2.698, 13.005], [1.462, 6.813, 13.184], [-3.256, 5.851, 13.196], [3.933, 6.232, 13.811], [-0.847, 5.114, 13.872], [-4.17, 10.185, 13.876], [-6.412, 7.246, 13.9], [-0.306, 7.142, 13.937], [-4.588, 8.108, 13.946], [0.14, 9.188, 13.999], [-2.682, 4.127, 14.034], [-2.022, 7.651, 14.795], [-0.02, 3.531, 14.814], [-1.57, 9.694, 14.835], [-1.777, 2.482, 14.846], [-5.641, 5.595, 14.871], [1.758, 4.516, 14.864], [-3.817, 6.565, 14.958], [2.267, 6.513, 14.955], [-3.055, 4.957, 15.769], [0.767, 1.909, 15.703], [0.52, 6.964, 15.739], [-3.296, 10.047, 15.69], [-4.182, 7.526, 16.655], [-0.41, 4.424, 16.615], [-0.653, 9.476, 16.646], [3.221, 6.448, 16.656], [-1.621, 6.845, 17.497], [2.177, 3.782, 17.463], [-2.619, 2.74, 17.5], [-6.396, 5.811, 17.482], [-2.124, 4.8, 17.521], [-5.919, 7.87, 17.504], [0.15, 7.876, 17.516], [-3.638, 10.939, 17.498], [-1.022, 10.371, 18.408], [2.781, 7.316, 18.42], [-3.281, 7.313, 18.434], [0.508, 4.243, 18.386], [-3.802, 5.273, 18.439], [0.013, 2.204, 18.435], [-2.816, 9.388, 18.444], [0.988, 6.309, 18.427], [-0.224, 8.771, 19.268], [3.547, 5.688, 19.264], [-1.2, 4.643, 19.257], [-5.01, 7.677, 19.297], [-5.986, 5.164, 20.179], [-2.134, 2.092, 20.221], [-2.401, 7.187, 20.237], [1.477, 4.021, 20.141]]}, "structure_relaxed_in_r2scan": {"lattice_angstrom": [[4.557, 6.128, 0.0], [-7.596, 6.128, 0.0], [-0.818, -3.449, 36.038]], "species": ["V", "V", "V", "C", "C", "V", "C", "C", "V", "C", "V", "C", "C", "C", "V", "V", "V", "V", "V", "V", "V", "V", "V", "V", "O", "O", "O", "O", "O", "O", "O", "O", "O", "Ga", "Ga", "O", "O", "Ga", "Ga", "O", "O", "Ga", "Ga", "Ga", "Ga", "O", "O", "O", "O", "O", "O", "O", "O", "Ga", "Ga", "Ga", "Ga", "O", "O", "O", "O", "Ga", "Ga", "Ga", "Ga", "O", "O", "O", "O", "O", "O", "O", "O", "Ga", "Ga", "Ga", "Ga", "O", "O", "O", "O", "Ga", "Ga", "Ga", "Ga", "O", "O", "O", "O", "O", "O", "O", "O", "Ga", "Ga", "Ga", "Ga", "O", "O", "O", "O", "Ga", "Ga", "Ga", "Ga", "O", "O", "O", "O", "O", "O", "O", "O", "Ga", "Ga", "Ga", "Ga", "O", "O", "O", "O", "Ga", "Ga", "Ga", "Ga", "O", "O", "O", "O", "O", "O", "O", "O", "Ga", "Ga", "Ga", "Ga", "O", "O", "O", "O", "Ga", "Ga", "Ga", "Ga", "O", "O", "O", "O", "O", "O", "O", "O", "Ga", "Ga", "Ga", "Ga", "O", "O", "O", "O", "Ga", "Ga", "Ga", "Ga", "O", "O", "O", "O", "O", "O", "O", "O", "Ga", "Ga", "Ga", "Ga", "O", "O", "Ga", "Ga", "O", "Ga", "O", "Ga", "O", "O", "O", "O", "O", "O", "O", "O", "V", "V", "V", "V", "O", "C", "V", "V", "V", "V", "V", "V", "C", "C", "C", "V", "V", "C", "V", "C", "C", "V", "V", "V", "C", "C", "V", "V", "V", "V", "V", "V", "V", "V", "V", "V", "V", "V", "C", "C", "C", "C", "C", "C", "C", "C", "V", "V", "V", "V", "V", "V", "V", "V", "V", "V", "V", "V"], "cartesian_positions_angstrom": [[-3.456, 3.882, -15.066], [1.305, 4.944, -15.036], [0.296, 0.824, -14.985], [-0.736, 9.026, -14.965], [0.722, 2.908, -14.974], [-2.528, 7.997, -14.996], [-2.993, 5.927, -14.946], [3.096, 5.903, -14.89], [-4.694, 6.471, -14.174], [-2.532, 2.301, -14.214], [0.154, 7.409, -14.132], [-4.253, 8.48, -14.075], [-0.404, 5.458, -13.98], [-6.401, 5.397, -13.946], [-3.628, 10.459, -13.942], [-0.885, 3.472, -13.969], [-1.152, 9.835, -13.209], [1.571, 2.69, -13.209], [2.694, 6.778, -13.108], [-2.27, 5.755, -13.099], [-3.165, 2.987, -12.54], [-6.833, 6.6, -12.414], [0.646, 5.484, -12.325], [-3.663, 7.793, -12.332], [0.858, 7.343, -12.305], [-2.788, 9.644, -12.013], [-1.662, 4.003, -11.943], [1.492, 3.901, -11.716], [-4.62, 3.783, -11.624], [3.613, 6.532, -11.341], [-2.991, 6.363, -10.966], [-6.054, 6.257, -10.65], [0.047, 5.942, -10.498], [-2.887, 9.542, -10.178], [-1.418, 3.39, -10.183], [-4.409, 8.436, -10.099], [1.626, 8.422, -9.93], [1.63, 3.291, -10.022], [0.031, 9.361, -9.917], [0.054, 2.41, -9.762], [-1.493, 8.396, -9.731], [-1.57, 6.496, -9.654], [-4.502, 6.506, -9.646], [0.016, 0.484, -9.592], [1.416, 6.59, -9.356], [-3.044, 10.839, -8.873], [-1.57, 4.673, -8.828], [1.626, 4.675, -8.781], [-4.532, 4.687, -8.792], [3.04, 6.756, -8.206], [-3.05, 6.725, -8.18], [-6.072, 6.756, -8.099], [0.021, 6.736, -8.022], [3.06, 4.837, -7.421], [-3.039, 4.869, -7.418], [-6.069, 4.911, -7.412], [-0.005, 4.859, -7.378], [-3.047, 2.936, -7.131], [-4.548, 9.046, -7.166], [-1.524, 9.106, -7.081], [0.002, 2.959, -7.071], [-3.028, 8.057, -6.85], [-1.518, 1.951, -6.831], [-6.072, 8.072, -6.798], [-0.017, 8.105, -6.759], [-3.047, 11.352, -6.267], [-4.548, 5.222, -6.25], [1.541, 5.206, -6.255], [-1.53, 5.218, -6.257], [-0.001, 7.614, -5.008], [-1.522, 1.497, -5.048], [-3.036, 7.632, -5.051], [-6.075, 7.625, -5.023], [-3.038, 10.878, -4.484], [-4.557, 4.751, -4.484], [1.519, 4.751, -4.484], [-1.519, 4.751, -4.484], [0.0, 3.757, -4.196], [-4.557, 9.885, -4.196], [-3.038, 3.757, -4.196], [-1.519, 9.885, -4.196], [0.0, 1.848, -3.866], [-4.557, 7.976, -3.866], [1.519, 7.976, -3.866], [-1.519, 7.976, -3.866], [-3.038, 12.213, -3.178], [-4.557, 6.085, -3.178], [1.519, 6.085, -3.178], [-1.519, 6.085, -3.178], [0.0, 8.141, -2.462], [-1.519, 2.013, -2.462], [-3.038, 8.141, -2.462], [-6.076, 8.141, -2.462], [0.0, 6.251, -1.775], [3.038, 6.251, -1.775], [-3.038, 6.251, -1.775], [-6.076, 6.251, -1.775], [0.0, 4.341, -1.445], [3.038, 4.341, -1.445], [-3.038, 4.341, -1.445], [-1.519, 10.469, -1.445], [0.0, 9.476, -1.156], [-1.519, 3.348, -1.156], [-3.038, 9.476, -1.156], [1.519, 3.348, -1.156], [0.0, 0.476, -0.616], [-4.557, 6.604, -0.616], [1.519, 6.604, -0.616], [-1.519, 6.604, -0.616], [0.0, 9.008, 0.616], [-1.519, 2.88, 0.616], [-3.038, 9.008, 0.616], [1.519, 2.88, 0.616], [0.0, 0.008, 1.156], [-4.557, 6.136, 1.156], [1.519, 6.136, 1.156], [-1.519, 6.136, 1.156], [0.0, 5.143, 1.445], [3.038, 5.143, 1.445], [-3.038, 5.143, 1.445], [-6.076, 5.143, 1.445], [0.0, 3.233, 1.775], [-4.557, 9.361, 1.775], [-3.038, 3.233, 1.775], [-1.519, 9.361, 1.775], [0.0, 1.343, 2.462], [-4.557, 7.471, 2.462], [1.519, 7.471, 2.462], [-1.519, 7.471, 2.462], [0.0, 9.527, 3.178], [-1.519, 3.399, 3.178], [-3.038, 9.527, 3.178], [1.519, 3.399, 3.178], [0.0, 7.636, 3.866], [-1.519, 1.509, 3.866], [-3.038, 7.636, 3.866], [-6.076, 7.636, 3.866], [0.0, 5.727, 4.196], [3.038, 5.727, 4.196], [-3.038, 5.727, 4.196], [-6.076, 5.727, 4.196], [-4.557, 4.734, 4.484], [-1.519, 4.734, 4.484], [-3.038, 10.861, 4.484], [1.519, 4.734, 4.484], [0.001, 1.852, 5.028], [-4.56, 7.99, 5.025], [1.519, 7.985, 5.014], [-1.518, 7.971, 5.039], [-4.56, 4.251, 6.234], [-1.507, 4.266, 6.253], [-3.048, 10.382, 6.259], [1.518, 4.254, 6.249], [1.522, 7.521, 6.783], [-0.003, 1.384, 6.806], [-4.56, 7.543, 6.804], [-1.524, 7.528, 6.831], [3.036, 6.509, 7.067], [-3.048, 6.524, 7.081], [-6.073, 6.529, 7.124], [0.003, 6.544, 7.158], [-3.032, 4.593, 7.39], [-1.523, 10.728, 7.39], [0.006, 4.614, 7.414], [3.028, 4.594, 7.433], [-3.05, 2.72, 8.072], [0.009, 2.725, 8.104], [-1.502, 8.881, 8.118], [-4.582, 8.845, 8.149], [-4.554, 4.802, 8.745], [1.491, 4.812, 8.791], [-1.494, 4.791, 8.823], [-3.038, 10.902, 8.846], [-1.429, 2.894, 9.53], [-0.008, 9.094, 9.513], [-3.021, 9.068, 9.625], [1.479, 2.907, 9.598], [3.039, 7.107, 9.775], [-2.957, 7.161, 9.792], [-4.504, 6.23, 9.893], [1.455, 6.237, 9.972], [-6.102, 7.102, 9.976], [4.504, 6.101, 10.155], [-0.114, 7.195, 10.11], [-1.566, 6.004, 10.234], [-2.997, 3.222, 10.57], [-4.593, 9.424, 10.732], [0.024, 3.155, 10.785], [-1.495, 9.341, 10.784], [-4.333, 5.625, 11.597], [1.442, 5.635, 11.684], [-2.974, 11.578, 11.902], [-1.703, 5.344, 11.958], [-0.932, 8.11, 12.263], [-2.322, 3.314, 12.339], [2.295, 4.111, 12.319], [-5.827, 5.985, 12.557], [-2.823, 7.874, 12.912], [-1.44, 1.738, 12.931], [-2.43, 9.928, 13.123], [0.34, 2.676, 13.115], [1.441, 6.779, 13.203], [-3.305, 5.846, 13.24], [3.917, 6.245, 13.882], [-0.85, 5.1, 13.872], [-4.213, 10.228, 13.956], [-6.41, 7.249, 13.991], [-0.307, 7.139, 13.951], [-4.579, 8.132, 13.978], [0.126, 9.187, 14.038], [-2.681, 4.134, 14.066], [-2.008, 7.637, 14.845], [-0.015, 3.531, 14.877], [-1.581, 9.695, 14.908], [-1.78, 2.523, 14.922], [-5.643, 5.615, 14.949], [1.738, 4.553, 14.968], [-3.811, 6.576, 15.008], [2.254, 6.556, 14.989], [-3.065, 4.939, 15.808], [0.731, 1.887, 15.798], [0.498, 6.968, 15.764], [-3.33, 10.003, 15.76], [-4.147, 7.554, 16.697], [-0.38, 4.465, 16.657], [-0.616, 9.516, 16.674], [3.25, 6.482, 16.68], [-1.584, 6.86, 17.531], [2.197, 3.792, 17.488], [-2.592, 2.764, 17.493], [-6.38, 5.828, 17.496], [-2.108, 4.824, 17.564], [-5.897, 7.888, 17.563], [0.178, 7.906, 17.552], [-3.616, 10.958, 17.544], [-0.997, 10.392, 18.44], [2.799, 7.336, 18.441], [-3.255, 7.334, 18.471], [0.528, 4.266, 18.427], [-3.778, 5.305, 18.522], [0.028, 2.231, 18.52], [-2.791, 9.4, 18.516], [1.012, 6.328, 18.481], [-0.222, 8.778, 19.311], [3.537, 5.692, 19.297], [-1.196, 4.633, 19.307], [-4.996, 7.675, 19.335], [-5.933, 5.232, 20.206], [-2.088, 2.148, 20.242], [-2.334, 7.222, 20.264], [1.556, 4.076, 20.166]]}}, {"contact_face": "(001)", "contact_strains_percent": [6.8, 1.0], "area_angstrom2": 55.9, "formula": "C24Ga48O78V56", "electron_barrier_eV": 0.01, "hole_barrier_eV": 4.17, "interface_energy_J_per_m2": -0.2, "rough_electron_barriers_at_the_semiconductors_upper_and_lower_faces_from_the_field_in_its_middle_eV": [0.1, -0.08], "k_mesh": [4, 4, 1], "largest_force_eV_per_angstrom": 0.109, "relaxation_settled": true, "thickest_mixed_layer_angstrom": 0.0, "contact_atoms": 80, "contact_atoms_over_3.6_angstrom_from_the_semiconductors": 50, "structure_from_the_learned_potential": {"lattice_angstrom": [[4.557, 6.128, 0.0], [-4.557, 6.128, 0.0], [-0.604, -5.12, 39.889]], "species": ["V", "V", "V", "V", "V", "V", "V", "V", "C", "C", "C", "C", "V", "V", "V", "V", "V", "V", "V", "O", "V", "O", "O", "O", "O", "O", "O", "O", "Ga", "O", "Ga", "Ga", "O", "Ga", "O", "Ga", "Ga", "O", "O", "O", "O", "O", "O", "Ga", "Ga", "Ga", "O", "O", "O", "Ga", "Ga", "Ga", "O", "O", "O", "O", "O", "O", "Ga", "Ga", "Ga", "O", "O", "O", "Ga", "Ga", "Ga", "O", "O", "O", "O", "O", "O", "Ga", "Ga", "Ga", "O", "O", "O", "Ga", "Ga", "Ga", "O", "O", "O", "O", "O", "O", "Ga", "Ga", "Ga", "O", "O", "O", "Ga", "Ga", "Ga", "O", "O", "O", "O", "O", "O", "Ga", "Ga", "Ga", "O", "O", "O", "Ga", "Ga", "Ga", "O", "O", "O", "O", "O", "O", "Ga", "Ga", "Ga", "O", "O", "O", "Ga", "Ga", "Ga", "O", "O", "O", "O", "O", "O", "Ga", "Ga", "Ga", "O", "O", "O", "Ga", "Ga", "Ga", "O", "O", "O", "O", "V", "V", "V", "V", "V", "V", "V", "V", "C", "C", "C", "C", "V", "V", "V", "V", "V", "V", "V", "V", "C", "C", "C", "C", "V", "V", "V", "V", "V", "V", "V", "V", "C", "C", "C", "C", "V", "V", "V", "V", "V", "V", "V", "V", "C", "C", "C", "C", "V", "V", "V", "V", "V", "V", "V", "V", "C", "C", "C", "C"], "cartesian_positions_angstrom": [[1.356, 5.053, -15.814], [1.322, 8.156, -15.793], [1.382, 1.979, -15.749], [-3.185, 5.103, -15.714], [-0.949, 3.483, -15.023], [-0.947, 6.537, -14.978], [3.626, 6.526, -14.958], [-0.937, 9.581, -14.922], [2.534, 8.152, -14.217], [0.208, 4.943, -14.146], [0.221, 11.166, -14.099], [-1.95, 8.078, -14.047], [1.253, 6.61, -13.616], [1.413, 3.496, -13.411], [-3.284, 6.722, -13.315], [1.337, 9.693, -13.191], [-1.044, 5.183, -12.638], [3.504, 5.151, -12.585], [3.297, 7.74, -12.48], [0.498, 2.099, -12.404], [-0.856, 7.442, -12.356], [1.02, 7.904, -12.252], [-1.657, 3.535, -11.756], [1.961, 4.23, -11.761], [-2.33, 6.374, -11.647], [0.292, 10.389, -11.601], [3.178, 6.467, -10.819], [-0.073, 6.06, -10.787], [1.592, 3.348, -10.199], [-1.427, 8.397, -10.181], [0.089, 9.473, -10.056], [-1.528, 3.246, -9.959], [0.094, 2.382, -9.79], [1.5, 6.472, -9.755], [1.504, 8.385, -9.654], [-1.432, 6.532, -9.515], [-0.109, 0.518, -9.368], [1.596, 4.706, -8.906], [-1.594, 4.686, -8.835], [0.015, 10.866, -8.835], [-3.012, 6.781, -8.288], [-0.021, 6.704, -8.143], [3.045, 6.758, -8.082], [3.037, 4.865, -7.412], [0.003, 4.873, -7.391], [-3.044, 4.843, -7.391], [-1.502, 9.046, -7.276], [-0.007, 2.956, -7.155], [1.509, 9.076, -7.084], [-3.03, 8.1, -6.842], [0.001, 8.049, -6.815], [3.03, 8.093, -6.764], [-1.529, 5.233, -6.278], [0.002, 11.355, -6.278], [1.526, 5.189, -6.284], [3.04, 7.591, -5.032], [-0.007, 7.602, -5.058], [-3.034, 7.625, -5.089], [-1.519, 4.751, -4.484], [0.0, 10.878, -4.484], [1.519, 4.751, -4.484], [-1.519, 9.885, -4.196], [0.0, 3.757, -4.196], [1.519, 9.885, -4.196], [-1.519, 7.976, -3.866], [0.0, 1.848, -3.866], [1.519, 7.976, -3.866], [-1.519, 6.085, -3.178], [0.0, 12.213, -3.178], [1.519, 6.085, -3.178], [3.038, 8.141, -2.462], [0.0, 8.141, -2.462], [-3.038, 8.141, -2.462], [3.038, 6.251, -1.775], [0.0, 6.251, -1.775], [-3.038, 6.251, -1.775], [3.038, 4.341, -1.445], [0.0, 4.341, -1.445], [-3.038, 4.341, -1.445], [-1.519, 3.348, -1.156], [0.0, 9.476, -1.156], [1.519, 3.348, -1.156], [-1.519, 6.604, -0.616], [0.0, 0.476, -0.616], [1.519, 6.604, -0.616], [-1.519, 2.88, 0.616], [0.0, 9.008, 0.616], [1.519, 2.88, 0.616], [-1.519, 6.136, 1.156], [0.0, 0.008, 1.156], [1.519, 6.136, 1.156], [3.038, 5.143, 1.445], [0.0, 5.143, 1.445], [-3.038, 5.143, 1.445], [-1.519, 9.361, 1.775], [0.0, 3.233, 1.775], [1.519, 9.361, 1.775], [-1.519, 7.471, 2.462], [0.0, 1.343, 2.462], [1.519, 7.471, 2.462], [-1.519, 3.399, 3.178], [0.0, 9.527, 3.178], [1.519, 3.399, 3.178], [3.038, 7.636, 3.866], [0.0, 7.636, 3.866], [-3.038, 7.636, 3.866], [3.038, 5.727, 4.196], [0.0, 5.727, 4.196], [-3.038, 5.727, 4.196], [-1.519, 4.734, 4.484], [0.0, 10.861, 4.484], [1.519, 4.734, 4.484], [-1.519, 8.0, 5.05], [0.006, 1.902, 5.04], [1.513, 8.03, 5.039], [-1.52, 4.331, 6.304], [0.013, 10.396, 6.284], [1.507, 4.263, 6.282], [-1.518, 7.472, 6.774], [1.529, 7.532, 6.78], [-0.008, 1.404, 6.78], [3.04, 6.53, 6.999], [0.018, 6.571, 7.19], [-3.055, 6.572, 7.195], [3.039, 4.664, 7.381], [-0.006, 4.668, 7.446], [-3.035, 4.667, 7.452], [1.532, 8.874, 8.129], [-0.019, 2.746, 8.134], [-1.515, 8.811, 8.144], [1.533, 4.73, 8.825], [-0.019, 10.852, 8.841], [-1.52, 4.776, 8.928], [1.513, 2.819, 9.31], [0.011, 8.944, 9.328], [-1.527, 2.84, 9.482], [3.025, 7.059, 9.536], [0.09, 7.136, 9.92], [-3.116, 7.147, 9.921], [4.426, 6.035, 10.24], [1.634, 6.003, 10.244], [-1.513, 6.012, 10.424], [1.826, 9.196, 11.028], [-0.377, 2.939, 11.073], [1.842, 3.204, 11.172], [-0.409, 9.2, 11.218], [0.709, 7.733, 11.976], [0.915, 1.627, 11.982], [0.711, 10.528, 12.09], [0.573, 4.407, 12.089], [-1.559, 2.942, 12.633], [-1.572, 9.102, 12.715], [2.978, 6.065, 12.726], [-1.517, 6.005, 12.914], [-0.395, 1.455, 13.467], [1.896, 4.555, 13.537], [-0.411, 7.604, 13.55], [-2.633, 4.496, 13.581], [-3.808, 6.112, 14.347], [0.766, 6.115, 14.367], [0.725, 3.037, 14.375], [0.736, 9.159, 14.392], [3.021, 7.536, 15.118], [3.063, 4.467, 15.135], [-1.476, 4.43, 15.173], [-1.539, 7.548, 15.181], [1.903, 9.073, 15.994], [1.9, 2.97, 15.983], [-0.376, 6.021, 15.986], [4.174, 6.032, 15.966], [0.759, 4.473, 16.807], [0.753, 10.604, 16.8], [0.772, 1.402, 16.804], [0.778, 7.528, 16.816], [-1.501, 3.016, 17.592], [-1.497, 9.148, 17.586], [-1.534, 6.084, 17.586], [3.022, 6.082, 17.573], [-2.658, 4.526, 18.417], [1.904, 4.527, 18.419], [-0.376, 1.459, 18.412], [-0.375, 7.59, 18.421], [0.748, 3.021, 19.25], [0.746, 9.153, 19.254], [0.779, 6.088, 19.257], [-3.783, 6.086, 19.25], [3.021, 7.537, 20.016], [-1.532, 7.534, 20.026], [-1.502, 4.472, 20.023], [3.058, 4.468, 20.024], [1.899, 9.094, 20.859], [1.902, 2.963, 20.857], [-0.378, 6.032, 20.862], [4.179, 6.026, 20.854], [0.744, 4.475, 21.68], [0.742, 10.596, 21.701], [0.781, 1.402, 21.684], [0.779, 7.538, 21.7], [-1.511, 3.029, 22.466], [-1.502, 9.146, 22.468], [-1.522, 6.079, 22.477], [3.019, 6.095, 22.453], [-2.642, 4.52, 23.31], [1.882, 4.553, 23.277], [-0.396, 1.47, 23.27], [-0.378, 7.59, 23.304]]}, "structure_relaxed_in_r2scan": {"lattice_angstrom": [[4.557, 6.128, 0.0], [-4.557, 6.128, 0.0], [-0.685, -5.085, 39.771]], "species": ["V", "V", "V", "V", "V", "V", "V", "V", "C", "C", "C", "C", "V", "V", "V", "V", "V", "V", "V", "O", "V", "O", "O", "O", "O", "O", "O", "O", "Ga", "O", "Ga", "Ga", "O", "Ga", "O", "Ga", "Ga", "O", "O", "O", "O", "O", "O", "Ga", "Ga", "Ga", "O", "O", "O", "Ga", "Ga", "Ga", "O", "O", "O", "O", "O", "O", "Ga", "Ga", "Ga", "O", "O", "O", "Ga", "Ga", "Ga", "O", "O", "O", "O", "O", "O", "Ga", "Ga", "Ga", "O", "O", "O", "Ga", "Ga", "Ga", "O", "O", "O", "O", "O", "O", "Ga", "Ga", "Ga", "O", "O", "O", "Ga", "Ga", "Ga", "O", "O", "O", "O", "O", "O", "Ga", "Ga", "Ga", "O", "O", "O", "Ga", "Ga", "Ga", "O", "O", "O", "O", "O", "O", "Ga", "Ga", "Ga", "O", "O", "O", "Ga", "Ga", "Ga", "O", "O", "O", "O", "O", "O", "Ga", "Ga", "Ga", "O", "O", "O", "Ga", "Ga", "Ga", "O", "O", "O", "O", "V", "V", "V", "V", "V", "V", "V", "V", "C", "C", "C", "C", "V", "V", "V", "V", "V", "V", "V", "V", "C", "C", "C", "C", "V", "V", "V", "V", "V", "V", "V", "V", "C", "C", "C", "C", "V", "V", "V", "V", "V", "V", "V", "V", "C", "C", "C", "C", "V", "V", "V", "V", "V", "V", "V", "V", "C", "C", "C", "C"], "cartesian_positions_angstrom": [[1.451, 5.073, -15.778], [1.333, 8.167, -15.76], [1.387, 1.984, -15.741], [-3.12, 5.095, -15.67], [-0.848, 3.439, -15.006], [-0.956, 6.49, -14.986], [3.609, 6.466, -14.943], [-0.864, 9.532, -14.899], [2.572, 8.16, -14.211], [0.251, 4.963, -14.149], [0.235, 11.166, -14.066], [-1.924, 8.062, -14.034], [1.291, 6.62, -13.601], [1.443, 3.459, -13.417], [-3.262, 6.714, -13.283], [1.368, 9.699, -13.167], [-1.041, 5.194, -12.648], [3.524, 5.158, -12.529], [3.361, 7.749, -12.488], [0.581, 2.093, -12.298], [-0.824, 7.462, -12.35], [1.046, 7.916, -12.216], [-1.621, 3.55, -11.738], [1.938, 4.283, -11.752], [-2.294, 6.382, -11.576], [0.327, 10.382, -11.564], [3.209, 6.457, -10.778], [-0.051, 6.077, -10.765], [1.562, 3.348, -10.227], [-1.442, 8.423, -10.136], [0.093, 9.457, -10.036], [-1.54, 3.249, -9.955], [0.08, 2.405, -9.7], [1.516, 6.466, -9.807], [1.512, 8.376, -9.604], [-1.465, 6.528, -9.58], [-0.104, 0.525, -9.344], [1.581, 4.711, -8.88], [-1.595, 4.689, -8.809], [0.011, 10.849, -8.792], [-3.026, 6.773, -8.236], [-0.067, 6.714, -8.119], [3.072, 6.755, -8.03], [3.026, 4.874, -7.412], [-0.0, 4.894, -7.418], [-3.048, 4.856, -7.392], [-1.512, 9.065, -7.19], [-0.011, 2.983, -7.069], [1.501, 9.088, -7.018], [-3.042, 8.104, -6.843], [-0.006, 8.047, -6.822], [3.027, 8.105, -6.761], [-1.534, 5.234, -6.254], [-0.001, 11.357, -6.25], [1.515, 5.209, -6.262], [3.039, 7.611, -5.006], [-0.007, 7.621, -5.032], [-3.036, 7.64, -5.059], [-1.519, 4.751, -4.484], [0.0, 10.878, -4.484], [1.519, 4.751, -4.484], [-1.519, 9.885, -4.196], [0.0, 3.757, -4.196], [1.519, 9.885, -4.196], [-1.519, 7.976, -3.866], [0.0, 1.848, -3.866], [1.519, 7.976, -3.866], [-1.519, 6.085, -3.178], [0.0, 12.213, -3.178], [1.519, 6.085, -3.178], [3.038, 8.141, -2.462], [0.0, 8.141, -2.462], [-3.038, 8.141, -2.462], [3.038, 6.251, -1.775], [0.0, 6.251, -1.775], [-3.038, 6.251, -1.775], [3.038, 4.341, -1.445], [0.0, 4.341, -1.445], [-3.038, 4.341, -1.445], [-1.519, 3.348, -1.156], [0.0, 9.476, -1.156], [1.519, 3.348, -1.156], [-1.519, 6.604, -0.616], [0.0, 0.476, -0.616], [1.519, 6.604, -0.616], [-1.519, 2.88, 0.616], [0.0, 9.008, 0.616], [1.519, 2.88, 0.616], [-1.519, 6.136, 1.156], [0.0, 0.008, 1.156], [1.519, 6.136, 1.156], [3.038, 5.143, 1.445], [0.0, 5.143, 1.445], [-3.038, 5.143, 1.445], [-1.519, 9.361, 1.775], [0.0, 3.233, 1.775], [1.519, 9.361, 1.775], [-1.519, 7.471, 2.462], [0.0, 1.343, 2.462], [1.519, 7.471, 2.462], [-1.519, 3.399, 3.178], [0.0, 9.527, 3.178], [1.519, 3.399, 3.178], [3.038, 7.636, 3.866], [0.0, 7.636, 3.866], [-3.038, 7.636, 3.866], [3.038, 5.727, 4.196], [0.0, 5.727, 4.196], [-3.038, 5.727, 4.196], [-1.519, 4.734, 4.484], [0.0, 10.861, 4.484], [1.519, 4.734, 4.484], [-1.513, 7.982, 5.031], [0.01, 1.879, 5.021], [1.52, 8.002, 5.012], [-1.49, 4.303, 6.269], [0.033, 10.387, 6.254], [1.532, 4.247, 6.259], [-1.484, 7.489, 6.792], [1.558, 7.509, 6.776], [0.016, 1.394, 6.79], [3.071, 6.504, 6.943], [0.042, 6.542, 7.111], [-3.021, 6.554, 7.122], [3.072, 4.639, 7.402], [0.018, 4.653, 7.462], [-2.997, 4.647, 7.445], [1.572, 8.862, 8.058], [0.026, 2.73, 8.125], [-1.449, 8.808, 8.143], [1.575, 4.727, 8.791], [0.025, 10.845, 8.799], [-1.483, 4.774, 8.861], [1.58, 2.809, 9.306], [0.143, 8.969, 9.407], [-1.512, 2.823, 9.473], [3.041, 7.049, 9.506], [0.107, 7.134, 9.908], [-3.111, 7.143, 9.902], [4.442, 6.023, 10.227], [1.656, 5.992, 10.272], [-1.5, 6.007, 10.434], [1.685, 9.227, 10.804], [-0.485, 2.948, 11.123], [1.74, 3.218, 11.144], [-0.511, 9.169, 11.26], [0.611, 7.702, 11.964], [0.856, 1.615, 11.978], [0.484, 10.552, 12.152], [0.452, 4.398, 12.117], [-1.745, 2.873, 12.585], [-1.683, 9.073, 12.716], [2.966, 5.996, 12.735], [-1.601, 5.989, 12.917], [-0.482, 1.456, 13.468], [1.821, 4.555, 13.549], [-0.487, 7.595, 13.568], [-2.729, 4.481, 13.574], [-3.83, 6.162, 14.338], [0.731, 6.166, 14.358], [0.612, 3.062, 14.364], [0.634, 9.185, 14.414], [2.942, 7.534, 15.118], [3.037, 4.45, 15.107], [-1.515, 4.424, 15.132], [-1.62, 7.534, 15.182], [1.849, 9.098, 15.984], [1.84, 2.991, 15.962], [-0.431, 6.029, 15.964], [4.12, 6.046, 15.943], [0.672, 4.463, 16.789], [0.662, 10.603, 16.788], [0.751, 1.4, 16.771], [0.762, 7.518, 16.786], [-1.513, 3.069, 17.562], [-1.511, 9.196, 17.552], [-1.608, 6.124, 17.57], [2.944, 6.129, 17.552], [-2.699, 4.544, 18.385], [1.862, 4.547, 18.381], [-0.423, 1.481, 18.376], [-0.421, 7.611, 18.384], [0.67, 3.067, 19.194], [0.666, 9.197, 19.203], [0.774, 6.133, 19.206], [-3.789, 6.133, 19.193], [2.945, 7.522, 19.973], [-1.606, 7.526, 19.98], [-1.511, 4.461, 19.984], [3.052, 4.456, 19.976], [1.858, 9.107, 20.802], [1.861, 2.98, 20.797], [-0.421, 6.049, 20.802], [4.142, 6.043, 20.788], [0.671, 4.46, 21.609], [0.67, 10.59, 21.63], [0.772, 1.391, 21.609], [0.768, 7.526, 21.633], [-1.519, 3.076, 22.401], [-1.506, 9.192, 22.396], [-1.6, 6.127, 22.403], [2.948, 6.135, 22.383], [-2.673, 4.541, 23.235], [1.849, 4.572, 23.199], [-0.428, 1.487, 23.186], [-0.422, 7.597, 23.238]]}}, {"contact_face": "(110)", "contact_strains_percent": [5.1, -3.0], "area_angstrom2": 74.5, "formula": "C24Ga64O103V55", "electron_barrier_eV": -0.0, "hole_barrier_eV": 4.19, "interface_energy_J_per_m2": 0.35, "k_mesh": [4, 4, 1], "largest_force_eV_per_angstrom": 0.07, "relaxation_settled": true, "thickest_mixed_layer_angstrom": 0.7, "contact_atoms": 79, "contact_atoms_over_3.6_angstrom_from_the_semiconductors": 35, "structure_from_the_learned_potential": {"lattice_angstrom": [[4.557, 6.128, 0.0], [-7.596, 6.128, 0.0], [-1.767, 4.746, 35.205]], "species": ["V", "V", "V", "C", "C", "C", "V", "C", "V", "C", "V", "C", "C", "C", "V", "V", "V", "V", "V", "V", "V", "O", "V", "V", "O", "V", "O", "O", "O", "O", "O", "O", "O", "Ga", "Ga", "O", "Ga", "Ga", "O", "O", "O", "Ga", "Ga", "Ga", "Ga", "O", "O", "O", "O", "O", "O", "O", "O", "Ga", "Ga", "Ga", "Ga", "O", "O", "O", "O", "Ga", "Ga", "Ga", "Ga", "O", "O", "O", "O", "O", "O", "O", "O", "Ga", "Ga", "Ga", "Ga", "O", "O", "O", "O", "Ga", "Ga", "Ga", "Ga", "O", "O", "O", "O", "O", "O", "O", "O", "Ga", "Ga", "Ga", "Ga", "O", "O", "O", "O", "Ga", "Ga", "Ga", "Ga", "O", "O", "O", "O", "O", "O", "O", "O", "Ga", "Ga", "Ga", "Ga", "O", "O", "O", "O", "Ga", "Ga", "Ga", "Ga", "O", "O", "O", "O", "O", "O", "O", "O", "Ga", "Ga", "Ga", "Ga", "O", "O", "O", "O", "Ga", "Ga", "Ga", "Ga", "O", "O", "O", "O", "O", "O", "O", "O", "Ga", "Ga", "Ga", "Ga", "O", "O", "O", "O", "Ga", "Ga", "Ga", "Ga", "O", "O", "O", "O", "O", "O", "O", "O", "Ga", "Ga", "Ga", "Ga", "O", "O", "O", "Ga", "Ga", "Ga", "O", "O", "Ga", "O", "O", "O", "O", "V", "V", "V", "O", "V", "V", "V", "V", "V", "V", "C", "C", "C", "V", "V", "C", "V", "V", "C", "C", "C", "C", "V", "V", "V", "V", "V", "V", "V", "V", "V", "V", "V", "V", "V", "V", "C", "C", "C", "C", "C", "C", "C", "C", "V", "V", "V", "V", "V", "V", "V", "V", "V", "V", "V", "V"], "cartesian_positions_angstrom": [[-0.655, 3.601, -14.861], [2.965, 5.571, -14.874], [-4.402, 6.58, -14.782], [1.184, 4.507, -14.826], [-1.079, 1.505, -14.796], [-2.625, 7.646, -14.687], [-0.803, 8.615, -14.644], [-4.815, 4.508, -14.547], [0.629, 1.012, -13.985], [-5.206, 8.211, -13.979], [0.373, 6.091, -13.94], [-2.992, 11.258, -13.919], [-1.491, 5.118, -13.83], [0.941, 8.047, -13.666], [-3.414, 9.139, -13.577], [-3.18, 3.921, -13.446], [1.448, 3.598, -13.07], [-1.65, 1.734, -12.936], [-5.87, 4.885, -12.856], [-2.188, 6.799, -12.855], [3.27, 5.286, -12.381], [0.434, 1.917, -12.346], [-5.247, 7.39, -12.163], [-0.21, 7.855, -12.09], [-3.468, 7.908, -12.038], [-0.657, 5.032, -11.991], [-4.547, 3.748, -11.849], [-1.755, 3.399, -11.835], [-2.889, 10.28, -11.771], [-2.318, 5.87, -11.083], [3.055, 6.465, -10.88], [0.124, 6.387, -10.798], [-5.857, 6.194, -10.748], [1.429, 3.55, -10.439], [-3.063, 9.366, -10.18], [-1.44, 8.444, -10.085], [0.029, 9.616, -10.014], [-1.511, 3.202, -9.978], [-4.674, 8.489, -9.917], [1.445, 8.477, -9.736], [0.089, 2.356, -9.744], [0.047, 0.442, -9.632], [-1.472, 6.53, -9.506], [1.572, 6.572, -9.512], [-4.663, 6.686, -9.288], [-3.018, 10.808, -8.936], [1.534, 4.72, -8.9], [-1.506, 4.65, -8.79], [-4.508, 4.782, -8.771], [-3.016, 6.816, -8.247], [3.066, 6.744, -8.173], [-0.022, 6.73, -8.14], [-6.128, 6.736, -8.067], [3.033, 4.836, -7.485], [0.009, 4.845, -7.409], [-1.541, 10.985, -7.37], [-3.012, 4.824, -7.363], [-1.496, 9.058, -7.235], [-4.554, 9.044, -7.205], [-3.031, 2.92, -7.098], [-0.028, 2.956, -7.08], [0.004, 8.055, -6.801], [-1.514, 1.907, -6.793], [-3.022, 8.107, -6.81], [1.5, 2.002, -6.782], [-3.065, 11.291, -6.292], [-4.548, 5.227, -6.27], [1.534, 5.191, -6.295], [-1.522, 5.262, -6.266], [-0.007, 7.605, -5.047], [-1.519, 1.449, -5.039], [-3.033, 7.62, -5.068], [-6.074, 7.604, -5.047], [-3.038, 10.878, -4.484], [-4.557, 4.751, -4.484], [1.519, 4.751, -4.484], [-1.519, 4.751, -4.484], [0.0, 3.757, -4.196], [-4.557, 9.885, -4.196], [-3.038, 3.757, -4.196], [-1.519, 9.885, -4.196], [0.0, 1.848, -3.866], [-4.557, 7.976, -3.866], [1.519, 7.976, -3.866], [-1.519, 7.976, -3.866], [-3.038, 12.213, -3.178], [-4.557, 6.085, -3.178], [1.519, 6.085, -3.178], [-1.519, 6.085, -3.178], [0.0, 8.141, -2.462], [-1.519, 2.013, -2.462], [-3.038, 8.141, -2.462], [-6.076, 8.141, -2.462], [0.0, 6.251, -1.775], [3.038, 6.251, -1.775], [-3.038, 6.251, -1.775], [-6.076, 6.251, -1.775], [0.0, 4.341, -1.445], [3.038, 4.341, -1.445], [-3.038, 4.341, -1.445], [-1.519, 10.469, -1.445], [0.0, 9.476, -1.156], [-1.519, 3.348, -1.156], [-3.038, 9.476, -1.156], [1.519, 3.348, -1.156], [0.0, 0.476, -0.616], [-4.557, 6.604, -0.616], [1.519, 6.604, -0.616], [-1.519, 6.604, -0.616], [0.0, 9.008, 0.616], [-1.519, 2.88, 0.616], [-3.038, 9.008, 0.616], [1.519, 2.88, 0.616], [0.0, 0.008, 1.156], [-4.557, 6.136, 1.156], [1.519, 6.136, 1.156], [-1.519, 6.136, 1.156], [0.0, 5.143, 1.445], [3.038, 5.143, 1.445], [-3.038, 5.143, 1.445], [-6.076, 5.143, 1.445], [0.0, 3.233, 1.775], [-4.557, 9.361, 1.775], [-3.038, 3.233, 1.775], [-1.519, 9.361, 1.775], [0.0, 1.343, 2.462], [-4.557, 7.471, 2.462], [1.519, 7.471, 2.462], [-1.519, 7.471, 2.462], [0.0, 9.527, 3.178], [-1.519, 3.399, 3.178], [-3.038, 9.527, 3.178], [1.519, 3.399, 3.178], [0.0, 7.636, 3.866], [-1.519, 1.509, 3.866], [-3.038, 7.636, 3.866], [-6.076, 7.636, 3.866], [0.0, 5.727, 4.196], [3.038, 5.727, 4.196], [-3.038, 5.727, 4.196], [-6.076, 5.727, 4.196], [-4.557, 4.734, 4.484], [-1.519, 4.734, 4.484], [-3.038, 10.861, 4.484], [1.519, 4.734, 4.484], [-0.003, 1.904, 5.039], [-4.55, 8.012, 5.051], [1.52, 8.007, 5.028], [-1.528, 7.976, 5.077], [-4.556, 4.282, 6.264], [-1.5, 4.328, 6.306], [-3.048, 10.414, 6.288], [1.518, 4.339, 6.306], [1.505, 7.445, 6.733], [0.029, 1.398, 6.77], [-4.563, 7.553, 6.803], [-1.546, 7.49, 6.825], [-6.064, 6.543, 7.074], [-0.015, 6.56, 7.191], [3.057, 6.586, 7.188], [-3.074, 6.584, 7.316], [-3.048, 4.668, 7.389], [-1.516, 10.781, 7.391], [3.03, 4.663, 7.449], [0.027, 4.688, 7.512], [-3.101, 2.716, 8.005], [0.082, 2.725, 8.148], [-4.518, 8.872, 8.143], [-1.55, 8.827, 8.176], [-4.62, 4.67, 8.808], [-3.0, 10.939, 8.843], [-1.551, 4.73, 8.872], [1.548, 4.768, 8.928], [-1.57, 2.813, 9.086], [0.006, 8.939, 9.365], [-3.046, 9.089, 9.429], [1.607, 2.873, 9.597], [-5.917, 7.059, 9.706], [3.105, 7.239, 9.853], [0.19, 7.185, 9.932], [-7.491, 6.165, 10.156], [-4.399, 6.007, 10.177], [1.571, 6.043, 10.452], [-2.401, 7.875, 10.69], [-4.448, 9.197, 10.774], [-2.021, 5.178, 10.783], [-2.334, 3.234, 10.824], [0.467, 3.197, 11.224], [-0.261, 9.192, 11.35], [-2.26, 10.665, 11.564], [-0.814, 7.365, 11.647], [-0.949, 2.03, 11.714], [3.349, 4.584, 11.928], [-5.306, 7.005, 12.367], [-3.553, 7.954, 12.391], [0.294, 4.785, 12.506], [-3.289, 2.998, 12.55], [-7.002, 6.088, 12.701], [-1.256, 9.793, 13.078], [1.509, 2.524, 13.255], [-1.82, 7.739, 13.334], [-4.005, 4.636, 13.358], [2.022, 4.602, 13.38], [-2.274, 5.662, 13.396], [2.456, 6.68, 13.432], [-0.279, 1.534, 13.496], [-4.834, 6.229, 14.192], [-0.127, 7.206, 14.246], [-0.593, 5.151, 14.264], [1.632, 8.257, 14.324], [-4.41, 8.314, 14.314], [-2.059, 11.269, 14.333], [-3.889, 10.276, 14.335], [-1.104, 3.1, 14.359], [-3.657, 3.765, 15.153], [0.163, 0.661, 15.228], [-2.688, 7.851, 15.107], [1.123, 4.794, 15.158], [2.066, 7.322, 16.079], [-1.741, 10.409, 16.057], [-1.538, 5.324, 16.042], [-5.355, 8.376, 16.088], [-4.11, 5.973, 16.921], [-0.291, 2.901, 16.932], [-0.533, 7.982, 16.873], [3.26, 4.924, 16.934], [-4.578, 3.903, 16.915], [-0.778, 0.835, 16.982], [-2.321, 6.964, 16.892], [1.5, 3.875, 16.97], [-1.131, 4.459, 17.838], [-4.942, 7.519, 17.865], [1.147, 7.515, 17.802], [-2.681, 10.587, 17.845], [0.671, 5.433, 17.894], [-3.155, 8.532, 17.866], [-2.907, 3.433, 17.835], [-6.715, 6.488, 17.92], [-1.925, 6.094, 18.634], [1.913, 3.01, 18.788], [-0.962, 10.184, 18.644], [2.862, 7.17, 18.742], [-0.692, 3.514, 19.626], [-4.597, 6.649, 19.682], [0.182, 7.66, 19.527], [-3.608, 10.782, 19.658]]}, "structure_relaxed_in_r2scan": {"lattice_angstrom": [[4.557, 6.128, 0.0], [-7.596, 6.128, 0.0], [-1.747, 4.679, 35.206]], "species": ["V", "V", "V", "C", "C", "C", "V", "C", "V", "C", "V", "C", "C", "C", "V", "V", "V", "V", "V", "V", "V", "O", "V", "V", "O", "V", "O", "O", "O", "O", "O", "O", "O", "Ga", "Ga", "O", "Ga", "Ga", "O", "O", "O", "Ga", "Ga", "Ga", "Ga", "O", "O", "O", "O", "O", "O", "O", "O", "Ga", "Ga", "Ga", "Ga", "O", "O", "O", "O", "Ga", "Ga", "Ga", "Ga", "O", "O", "O", "O", "O", "O", "O", "O", "Ga", "Ga", "Ga", "Ga", "O", "O", "O", "O", "Ga", "Ga", "Ga", "Ga", "O", "O", "O", "O", "O", "O", "O", "O", "Ga", "Ga", "Ga", "Ga", "O", "O", "O", "O", "Ga", "Ga", "Ga", "Ga", "O", "O", "O", "O", "O", "O", "O", "O", "Ga", "Ga", "Ga", "Ga", "O", "O", "O", "O", "Ga", "Ga", "Ga", "Ga", "O", "O", "O", "O", "O", "O", "O", "O", "Ga", "Ga", "Ga", "Ga", "O", "O", "O", "O", "Ga", "Ga", "Ga", "Ga", "O", "O", "O", "O", "O", "O", "O", "O", "Ga", "Ga", "Ga", "Ga", "O", "O", "O", "O", "Ga", "Ga", "Ga", "Ga", "O", "O", "O", "O", "O", "O", "O", "O", "Ga", "Ga", "Ga", "Ga", "O", "O", "O", "Ga", "Ga", "Ga", "O", "O", "Ga", "O", "O", "O", "O", "V", "V", "V", "O", "V", "V", "V", "V", "V", "V", "C", "C", "C", "V", "V", "C", "V", "V", "C", "C", "C", "C", "V", "V", "V", "V", "V", "V", "V", "V", "V", "V", "V", "V", "V", "V", "C", "C", "C", "C", "C", "C", "C", "C", "V", "V", "V", "V", "V", "V", "V", "V", "V", "V", "V", "V"], "cartesian_positions_angstrom": [[-0.722, 3.629, -14.892], [2.898, 5.605, -14.866], [-4.438, 6.623, -14.805], [1.106, 4.555, -14.832], [-1.116, 1.54, -14.844], [-2.682, 7.698, -14.679], [-0.854, 8.628, -14.704], [-4.884, 4.532, -14.598], [0.592, 1.043, -14.02], [-5.267, 8.254, -14.022], [0.309, 6.152, -13.942], [-3.042, 11.282, -13.938], [-1.554, 5.152, -13.846], [0.901, 8.109, -13.718], [-3.521, 9.173, -13.549], [-3.261, 3.984, -13.48], [1.422, 3.662, -13.076], [-1.671, 1.832, -13.006], [-5.895, 4.9, -12.91], [-2.28, 6.816, -12.832], [3.208, 5.291, -12.389], [0.348, 1.873, -12.347], [-5.343, 7.379, -12.23], [-0.188, 7.84, -12.077], [-3.53, 7.972, -12.019], [-0.736, 5.09, -12.021], [-4.574, 3.76, -11.868], [-1.768, 3.433, -11.814], [-2.882, 10.326, -11.762], [-2.431, 5.938, -11.006], [3.067, 6.384, -10.761], [0.105, 6.371, -10.765], [-5.853, 6.236, -10.7], [1.49, 3.517, -10.42], [-3.045, 9.366, -10.214], [-1.416, 8.459, -10.058], [0.052, 9.628, -10.039], [-1.493, 3.173, -9.988], [-4.608, 8.519, -9.762], [1.45, 8.463, -9.739], [0.103, 2.343, -9.705], [0.078, 0.428, -9.647], [-1.472, 6.544, -9.502], [1.59, 6.55, -9.509], [-4.616, 6.686, -9.315], [-2.983, 10.801, -8.885], [1.529, 4.706, -8.841], [-1.487, 4.63, -8.783], [-4.489, 4.77, -8.764], [-3.0, 6.784, -8.178], [3.058, 6.738, -8.116], [-0.022, 6.728, -8.117], [-6.076, 6.735, -8.042], [3.045, 4.847, -7.479], [0.028, 4.838, -7.427], [-1.538, 10.99, -7.394], [-2.998, 4.834, -7.379], [-1.49, 9.065, -7.169], [-4.543, 9.075, -7.079], [-3.022, 2.929, -7.058], [-0.012, 2.956, -7.016], [0.015, 8.056, -6.807], [-1.506, 1.912, -6.789], [-3.017, 8.105, -6.806], [1.516, 1.988, -6.786], [-3.047, 11.311, -6.266], [-4.541, 5.21, -6.257], [1.534, 5.206, -6.265], [-1.509, 5.246, -6.25], [-0.003, 7.625, -5.027], [-1.519, 1.472, -5.012], [-3.03, 7.628, -5.039], [-6.072, 7.614, -5.02], [-3.038, 10.878, -4.484], [-4.557, 4.751, -4.484], [1.519, 4.751, -4.484], [-1.519, 4.751, -4.484], [0.0, 3.757, -4.196], [-4.557, 9.885, -4.196], [-3.038, 3.757, -4.196], [-1.519, 9.885, -4.196], [0.0, 1.848, -3.866], [-4.557, 7.976, -3.866], [1.519, 7.976, -3.866], [-1.519, 7.976, -3.866], [-3.038, 12.213, -3.178], [-4.557, 6.085, -3.178], [1.519, 6.085, -3.178], [-1.519, 6.085, -3.178], [0.0, 8.141, -2.462], [-1.519, 2.013, -2.462], [-3.038, 8.141, -2.462], [-6.076, 8.141, -2.462], [0.0, 6.251, -1.775], [3.038, 6.251, -1.775], [-3.038, 6.251, -1.775], [-6.076, 6.251, -1.775], [0.0, 4.341, -1.445], [3.038, 4.341, -1.445], [-3.038, 4.341, -1.445], [-1.519, 10.469, -1.445], [0.0, 9.476, -1.156], [-1.519, 3.348, -1.156], [-3.038, 9.476, -1.156], [1.519, 3.348, -1.156], [0.0, 0.476, -0.616], [-4.557, 6.604, -0.616], [1.519, 6.604, -0.616], [-1.519, 6.604, -0.616], [0.0, 9.008, 0.616], [-1.519, 2.88, 0.616], [-3.038, 9.008, 0.616], [1.519, 2.88, 0.616], [0.0, 0.008, 1.156], [-4.557, 6.136, 1.156], [1.519, 6.136, 1.156], [-1.519, 6.136, 1.156], [0.0, 5.143, 1.445], [3.038, 5.143, 1.445], [-3.038, 5.143, 1.445], [-6.076, 5.143, 1.445], [0.0, 3.233, 1.775], [-4.557, 9.361, 1.775], [-3.038, 3.233, 1.775], [-1.519, 9.361, 1.775], [0.0, 1.343, 2.462], [-4.557, 7.471, 2.462], [1.519, 7.471, 2.462], [-1.519, 7.471, 2.462], [0.0, 9.527, 3.178], [-1.519, 3.399, 3.178], [-3.038, 9.527, 3.178], [1.519, 3.399, 3.178], [0.0, 7.636, 3.866], [-1.519, 1.509, 3.866], [-3.038, 7.636, 3.866], [-6.076, 7.636, 3.866], [0.0, 5.727, 4.196], [3.038, 5.727, 4.196], [-3.038, 5.727, 4.196], [-6.076, 5.727, 4.196], [-4.557, 4.734, 4.484], [-1.519, 4.734, 4.484], [-3.038, 10.861, 4.484], [1.519, 4.734, 4.484], [-0.003, 1.876, 5.018], [-4.551, 7.992, 5.027], [1.521, 7.986, 5.006], [-1.524, 7.967, 5.052], [-4.551, 4.272, 6.243], [-1.498, 4.298, 6.266], [-3.036, 10.405, 6.266], [1.526, 4.304, 6.271], [1.514, 7.448, 6.74], [0.027, 1.39, 6.778], [-4.561, 7.549, 6.807], [-1.531, 7.501, 6.833], [-6.061, 6.529, 7.021], [-0.008, 6.536, 7.108], [3.059, 6.55, 7.123], [-3.061, 6.568, 7.224], [-3.034, 4.657, 7.393], [-1.504, 10.768, 7.411], [3.029, 4.63, 7.456], [0.035, 4.67, 7.509], [-3.081, 2.711, 7.984], [0.073, 2.714, 8.117], [-4.483, 8.862, 8.118], [-1.525, 8.828, 8.165], [-4.594, 4.686, 8.785], [-2.978, 10.935, 8.82], [-1.546, 4.738, 8.801], [1.542, 4.743, 8.857], [-1.561, 2.834, 9.095], [0.032, 8.967, 9.403], [-3.03, 9.079, 9.448], [1.605, 2.891, 9.646], [-5.88, 7.075, 9.69], [3.159, 7.267, 9.835], [0.231, 7.2, 9.906], [-7.461, 6.178, 10.144], [-4.363, 6.033, 10.238], [1.588, 6.039, 10.478], [-2.435, 7.803, 10.652], [-4.44, 9.264, 10.732], [-2.021, 5.218, 10.795], [-2.299, 3.258, 10.806], [0.474, 3.18, 11.242], [-0.244, 9.175, 11.35], [-2.293, 10.58, 11.618], [-0.734, 7.296, 11.673], [-1.014, 1.956, 11.744], [3.321, 4.668, 11.92], [-5.28, 7.031, 12.336], [-3.562, 8.063, 12.418], [0.239, 4.798, 12.501], [-3.258, 2.974, 12.555], [-6.99, 6.073, 12.72], [-1.251, 9.785, 13.085], [1.481, 2.56, 13.249], [-1.82, 7.751, 13.323], [-3.995, 4.631, 13.384], [1.997, 4.637, 13.388], [-2.308, 5.683, 13.462], [2.469, 6.7, 13.442], [-0.276, 1.52, 13.536], [-4.845, 6.248, 14.185], [-0.128, 7.22, 14.252], [-0.602, 5.15, 14.276], [1.631, 8.268, 14.349], [-4.432, 8.336, 14.319], [-2.065, 11.262, 14.35], [-3.912, 10.31, 14.382], [-1.088, 3.091, 14.445], [-3.656, 3.769, 15.165], [0.246, 0.686, 15.272], [-2.69, 7.902, 15.079], [1.12, 4.832, 15.17], [2.023, 7.276, 16.084], [-1.806, 10.378, 16.061], [-1.574, 5.298, 16.031], [-5.394, 8.381, 16.083], [-4.141, 5.973, 16.853], [-0.327, 2.891, 16.905], [-0.57, 7.98, 16.859], [3.22, 4.928, 16.903], [-4.622, 3.898, 16.915], [-0.81, 0.827, 16.993], [-2.357, 6.962, 16.86], [1.462, 3.872, 16.983], [-1.161, 4.444, 17.824], [-4.966, 7.515, 17.842], [1.118, 7.502, 17.793], [-2.722, 10.581, 17.854], [0.626, 5.421, 17.921], [-3.177, 8.516, 17.881], [-2.934, 3.422, 17.827], [-6.747, 6.487, 17.956], [-1.951, 6.092, 18.612], [1.907, 3.002, 18.789], [-0.975, 10.237, 18.654], [2.831, 7.178, 18.755], [-0.76, 3.441, 19.611], [-4.628, 6.583, 19.639], [0.103, 7.644, 19.496], [-3.679, 10.735, 19.647]]}}], "notes_on_the_results": {"notes": ["in cell 2 one or more of the contact's atoms have at least four O neighbours, as in their oxide, which the mixed layer's thickness can miss; the barrier is that of this reacted interface", "in cells 1, 2 and 3 the two interfaces together hold much more O than the semiconductor's formula gives, as the search could add and remove atoms; a real contact with less O to draw on could have another barrier", "at electron barriers under 0.31 eV the Fermi level is inside r²SCAN's own conduction band, whose electrons may hold the barrier up", "a negative interface energy may mean that the two crystals gain by reacting, or may come from where a free chemical potential was put in its range. The barrier is that of the arrangements found, and another search could give a different one", "the search could add or remove atoms at the chemical potentials given, as if from a reservoir, and the interface energy includes what that gained; had the two crystals been their only source, with pure elements left over, the same cells would give 1.88 J/m², or less if those elements reacted in turn", "the valence edge is the highest level on the k-mesh, without spin–orbit coupling, so the gap and the hole barrier may be a little over this method's converged values"]}, "run_times": ["structure search with the learned potential PET-MAD, 3 runs (206 to 251 atoms): 988 to 1,372 s each on 16 vCPUs (AMD EPYC).", "r²SCAN relaxation, 3 runs (206 to 251 atoms): 535 to 960 s each on 16 vCPUs (Intel Xeon).", "r²SCAN single point (251 atoms): 1,010 s on 60 vCPUs (Intel Xeon).", "r²SCAN single point (206 atoms): 304 s on 16 vCPUs (Intel Xeon).", "r²SCAN single point (246 atoms): 294 s on 60 vCPUs (Intel Xeon)."]}